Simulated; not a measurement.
{"formula": "NH4AgWS4", "space_group": "I-4", "property": "point defect", "of": {"defect": "S vacancy"}, "method": {"name": "r²SCAN+rVV10 supercell at one k-point, searched from several starting structures in PBEsol, corrected for its size, and set against HSE06's band edges", "program": "VASP 6.6.1, with our DFT code for the band edges and the permittivity, and pydefect 0.10.1 for the correction", "known_error": "Seven anion vacancies' levels were 0.6 eV from measured ones on average; formation energies were 0.5 eV off for Schottky and Frenkel pairs, nearly all in halides, and a like calculation of neutral oxygen vacancies was 0.8 eV off."}, "notes": ["The remaining notes are on the crystal's structure and ground state.", "r²SCAN+rVV10 puts Cu's and Ag's filled d levels too high, so such a compound's gap is typically 0.6 to 1.1 eV too narrow, and can close."], "caution": "Some of these results are doubtful; see the notes after them.", "values": {"stable_charges": null, "transition_levels": null, "formation_energy_with_fermi_level_at_valence_band_top_eV": null, "formation_energy_with_fermi_level_in_mid_gap_eV": null}, "structure": {"cell": {"a": 7.914, "c": 5.829}, "sites": [["Ag", "2a", 0, 0, 0], ["W", "2b", 0, 0, 0.5], ["N", "2c", 0, 0.5, 0.25], ["H", "8g", 0.0442, 0.4024, 0.3496], ["S", "8g", 0.1219, 0.7992, 0.7062]], "relaxed_in": "r²SCAN+rVV10", "starting_structure": "a calculated one from the Materials Project"}, "ground_state": {"method": "r²SCAN+rVV10", "program": "our DFT code", "energy_above_hull_meV_per_atom": 28, "magnetic_order": "none"}, "notes_on_the_results": {"notes": ["By its imaginary polar vibration the perfect crystal would distort at 0 K, and these numbers are for the undistorted form.", "Charges from +2 to 0 were calculated, in a supercell of 55 atoms whose images lie 9.8 Å apart. There, at one mean-value k-point, away from Γ, VASP relaxed six defect structures with PBEsol, and then, with r²SCAN+rVV10, the best at each charge that the defect held. A relaxation stops, often at its first step in the second functional, once it is predicted to gain under 4 meV more in the first or 8 meV in the second, and that gain is counted. One that runs out of steps may have up to 50 meV left. The size correction (after Kumagai and Oba) uses a static permittivity taken as 19 to 47 by axis. In our DFT code's perturbation theory with r²SCAN a polar vibration is imaginary, at 117i cm⁻¹, so the crystal has no static permittivity of its own, and that vibration is taken as real and very soft.", "The band edges are HSE06's, by our DFT code, 2.4 eV apart. Aligned by the mean electrostatic potential, HSE06's valence-band top lies 0.34 eV below r²SCAN+rVV10's, and its conduction-band bottom 0.30 eV above r²SCAN+rVV10's, whose gap is 1.80 eV with the supercell's settings. These values leave out spin–orbit coupling, which narrows the ground state's gap by 0.02 eV. Unless it is said below, a deep level stays put while those edges move, so its depth changes by that edge's shift.", "The defect's levels aren't settled, since at a charge of +2, +1 and 0 the whole cell rearranged. Started from the same rearrangement, the perfect supercell gains nothing that matters in PBEsol, so the rearrangement is the defect's own, and reaches too far for this cell.", "The study goes on without counting those runs of the defect, so none of the numbers below is settled. That leaves no calculated state at a charge of +1 and 0, though one there may be stable. It may lie far lower, so any formation energy below may be far too high, and any charge beyond those that were calculated is a guess. As the Fermi level rises through the gap, the defect's charge goes from +2 to +1, then 0. (+2/+1) isn't settled: at a charge of +1, a state that holds its electron may be missing. (+1/0) isn't settled: at a charge of +1, a state that holds its electron may be missing. It isn't known whether the defect can turn negative. At a charge of +2 the hole has a wide orbital made of the band's own states, so that hole's energy is counted from the valence-band top, and moves with it from r²SCAN to HSE06.", "At a charge of +2, its nearest W (at first 2.21 Å away) moves about 0.05 Å outwards, its nearest Ag (at first 2.53 Å away) moves about 0.1 Å outwards, and its nearest H (at first 2.56 Å away) moves about 0.55 Å outwards.", "Formation energy, not settled: 5.24 eV with the Fermi level in mid-gap (2.79 eV at the valence-band top and 7.58 eV or less at the conduction-band bottom), with a chemical potential, counted from the element at 0 K, of −0.08 eV for S, in equilibrium with solid AgS₂ (structure by analogy), solid Ag₂S from the Materials Project, solid WS₂ from the Materials Project, solid (NH₄)₂WS₄ from the Materials Project and solid NH₄Ag(SH)₂ from our own calculations. By these energies the crystal can't form from H₂ and N₂ at 1000 K and 1 bar (−0.71 eV for H and −1.03 eV for N), so, of the growths that its competing phases allow, the one that needs the least of those gases is taken, whether or not it is the best. These energies put the crystal 28 meV per atom above its competing phases of other formulas, which is within the functional's error, so it is taken as level with them, which narrows the chemical potentials' range or fixes them.", "At a charge of +2, +1 and 0 at least one starting structure didn't settle, or rearranged the whole cell, and is left out. Not every starting structure settled in the search for a distortion that traps an electron at a charge of +2, so a lower state at a charge of +1 may have been missed.", "These further numbers aren't settled. States at a charge of +1 and 0 aren't counted, since the whole cell rearranged. If they are counted, then by r²SCAN+rVV10's own states, at +2, +1 and 0, (+2/+1) lies 0.95 eV inside the valence band, and (+1/0) lies 0.59 eV above the valence-band top. A carrier in a wide orbital is counted from its band edge there, and moves with it from r²SCAN to HSE06. The energy of so spread a hole depends on the cell. At its one k-point, the perfect crystal's highest filled level lies 0.04 eV below the valence-band top. The formation energy in mid-gap is then 2.43 eV, under the conditions of growth that favour the defect most."]}, "run_times": {"this_property": ["Our DFT code, r²SCAN single point, 2 runs (11 atoms): 10 s (45 k-points) and 24 s (256 k-points) on 4 vCPUs (AMD EPYC).", "Our DFT code, r²SCAN single point with band energies, 4 runs (11 atoms, 45 k-points): from 7 s (bands at 17 k-points) to 24 s (bands at 60 k-points) on 4 vCPUs (AMD EPYC), summing to 58 s.", "Our DFT code, HSE06 single point with band energies (11 atoms, 45 k-points, bands at 4 k-points): 41 s on 16 vCPUs (AMD EPYC).", "Our DFT code, r²SCAN single point with band energies (11 atoms, 5×5×5 k-mesh, bands at 4 k-points): 8 s on 4 vCPUs (AMD EPYC).", "Our DFT code, r²SCAN DFPT Γ-point phonons, permittivity and Born charges with their ground state (11 atoms, 96 k-points, further k-points of its own for the field's response): 21 s on 16 vCPUs (AMD EPYC).", "pydefect, finite-size charge corrections, 6 runs: 2 to 3 s each on 4 vCPUs (AMD EPYC), summing to 14 s.", "Its runs, timed or not, include those on the perfect crystal, and any on an element, but not those behind its hull of competing phases."]}}